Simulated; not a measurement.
{"formula": "BiCrO4", "space_group": "Cmcm", "property": "band gap and magnetic moments under pressure", "method": {"name": "r²SCAN+U (U = 1 eV on Cr), from cells of slightly less and more volume with the shape and atoms relaxed, at 0 K", "program": "dft", "known_error": "In our tests of r²SCAN on nine mostly stiff crystals without moments, the gap's dE/d ln V was on average 1.0 eV from the measured one and its dE/dP 7 meV per GPa, though a soft crystal's error per GPa can be many times that, and those tests say nothing of a magnet's slopes."}, "notes": ["The slopes leave out spin–orbit coupling, which can change them.", "The remaining notes are on the crystal's structure and ground state.", "r²SCAN+U can choose the wrong magnetic order, or give one to a crystal that really has none."], "caution": "Some of these results are doubtful; see the notes after them.", "values": {"gap_slope_with_pressure_meV_per_GPa": null, "gap_slope_with_log_volume_eV": null, "least_direct_gap_slope_with_log_volume_eV": null, "log_moment_slope_with_log_volume": null, "hydrostatic_bulk_modulus_GPa": null}, "structure": {"cell": {"a": 7.343, "b": 6.756, "c": 7.308}, "sites": [["Bi", "4c", 0, 0.1004, 0.25], ["Cr", "4c", 0, 0.6427, 0.25], ["O", "8f", 0, 0.1792, 0.5778], ["O", "8g", 0.1895, 0.5096, 0.25]], "relaxed_in": "r²SCAN+U (U = 1 eV on Cr)", "starting_structure": "a calculated one from the Open Quantum Materials Database"}, "ground_state": {"method": "r²SCAN+U", "program": "dft", "energy_above_hull_meV_per_atom": 63, "band_gap_eV": 0.85, "band_gap_with_spin_orbit_eV": 0.9, "magnetic_order": "antiferromagnetic"}, "notes_on_the_results": {"notes": ["Under pressure the cell's shape doesn't follow smoothly, so the numbers that follow may be far off, and don't count as results. With 2% less and more volume (steps of 0.02 in ln V), and the shape and atoms relaxed, in the same magnetic order, the pressure changes by +0.66 and −0.76 GPa, which is a bulk modulus of 35.4 GPa. Each 1% of volume changes a by 0.21%, b by 0.55% and c by 0.24%. The r²SCAN+U gap changes by −55 meV when squeezed and by +68 meV when stretched, so dE/d ln V is 3.08 eV and dE/dP is −87.1 meV per GPa. The least direct gap changes by −52 meV when squeezed and by +67 meV when stretched. Those make no single slope. The squeezed side alone gives a dE/d ln V of 2.62 eV and the stretched side 3.33, and neither counts as a result. The integral of the spin density's size, which is 0.22 μB per atom, changes by −0.51% when squeezed and by +0.60% when stretched, so d ln m/d ln V is 0.28.", "Its elastic constants didn't settle whether the structure is mechanically stable, and these results are for it with its symmetry kept.", "The remaining notes are on the crystal's structure and ground state.", "In our tests on oxides of tetravalent or pentavalent Cr, so narrow a gap in r²SCAN with a U was typically a quarter of HSE06's. So it may be several times too narrow, though the only one that we could set against measurement was too wide."]}, "run_times": {"this_property": ["r²SCAN+U relaxation in a fixed cell, 9 runs (24 atoms, 108 k-points, spin-polarised): from 41 s (4 steps) to 1.9 min (11 steps) on 16 vCPUs (AMD EPYC), summing to 9.7 min.", "r²SCAN+U single point with band energies, 3 runs (24 atoms, 108 k-points, spin-polarised): from 24 s (bands at 34 k-points) to 27 s (bands at 48 k-points) on 16 vCPUs (AMD EPYC), summing to 76 s.", "Together these used 2.9 vCPU-hours."]}}